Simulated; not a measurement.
{"formula": "CaYNi", "space_group": "C2/m", "property": "relaxed structure and formation energy", "method": {"name": "r²SCAN", "program": "dft", "known_error": "On alloys and other crystals with few anions or none in our tests, it missed measured formation enthalpies by 0.05 eV per atom and volumes by 1.5% on average. Its competing phases and elements may have used any of our builds. Put on one zero, their energies agreed within 0.13 meV per atom in nine of ten, but about one magnetic run in fifty ended in another state."}, "notes": ["A learned potential took the relaxation's first steps, and DFT finished it. No distortion of lower symmetry was looked for, except any that an order of spins or orbitals brings, so the crystal may be unstable against one.", "The hull is built from a list of measured and predicted phases of these elements, in the same method. Most of those were relaxed by a learned potential and then loosely by DFT, which in a few left the potential's cell as it was.", "In our tests the cohesive energies of 22 transition metals missed by 0.4 eV per atom on average, and a compound carries its elements' errors in proportion.", "The states at the Fermi level are averaged over about 0.1 eV.", "The formation energy is relative to fcc Ca, hcp Y (ferromagnetic in r²SCAN, unlike the real metal; the moments lower that metal by about 40 meV per Y atom) and ferromagnetic fcc Ni."], "caution": "Some of these results are doubtful; see the notes after them.", "structure": {"cell": {"a": 14.831, "b": 3.968, "c": 5.591, "beta": 99.61}, "sites": [["Ca", "4i", 0.0853, 0, 0.2919], ["Y", "4i", 0.3312, 0, 0.1739], ["Ni", "4i", 0.264, 0, 0.6334]], "relaxed_in": "r²SCAN", "before_relaxation": {"source": "a calculated one from the Alexandria database", "space_group": "C2/m", "cell": {"a": 14.799, "b": 3.985, "c": 5.606, "beta": 100.14}, "sites": [["Ca", "4i", 0.0849, 0, 0.2914], ["Y", "4i", 0.3319, 0, 0.1734], ["Ni", "4i", 0.265, 0, 0.6384]]}}, "values": {"formation_energy_eV_per_atom": -0.162, "energy_above_hull_meV_per_atom": 87, "cohesive_energy_eV_per_atom": 3.78, "band_gap_eV": 0.0, "states_at_fermi_level_per_eV_per_atom": 0.79, "unenhanced_sommerfeld_coefficient_mJ_per_K2_per_mol_of_atoms": 1.87, "density_g_per_cm3": 3.84, "volume_Å3_per_atom": 27.03, "magnetic_order": "ferromagnetic", "kind_of_order_is_decided_in_this_method": false, "net_moment_μB_per_formula_unit": 0.25, "dimensions_of_bonding": 3, "is_polar": false, "nearest_neighbours_Å": {"Ni–Ni": 2.48, "Y–Ni": 2.76, "Ca–Ni": 2.97}, "neighbours": {"Ca": "3 Ni (2 at 2.97 and 1 at 3.00 Å), 4 Y (2 at 3.63 and 2 at 3.65 Å) and 2 Ca at 3.71 and 3.78 Å", "Y": "4 Ni (2 at 2.76, 1 at 2.91 and 1 at 3.02 Å), 2 Y at 3.46 Å and 4 Ca (2 at 3.63 and 2 at 3.65 Å)", "Ni": "2 Ni at 2.48 Å (107° apart), 4 Y (2 at 2.76, 1 at 2.91 and 1 at 3.02 Å) and 3 Ca (2 at 2.97 and 1 at 3.00 Å)"}, "lowest_mixture_of_other_formulas": [{"formula": "YNi", "space_group": "Pnma", "share_of_atoms": 0.667, "formation_energy_eV_per_atom": -0.374, "structure_is_from": "the Materials Project"}, {"formula": "Ca", "share_of_atoms": 0.333}], "energy_above_that_mixture_meV_per_atom": 87}, "notes_on_the_results": {"notes": ["Another structure of this formula, one from Alexandria in space group Cmcm, lies 61 meV per atom below the crystal. That structure has a formation energy of −0.223 eV per atom and 27.2 Å³ per atom, and is listed with 6 atoms in its primitive cell. On its own mesh of k-points, that structure's gap is zero in r²SCAN.", "The magnetic order is undecided, since the lowest states are too close to rank with confidence. DFT often gives a metal weak moments that the real one lacks, so this one's may not be real."]}, "run_times": {"relaxation_and_ground_state": ["The learned potential PET-OMat, first guess at the structure, which DFT may not use (6 atoms): 14 s on 4 vCPUs (Intel Xeon).", "r²SCAN single point, 7 runs (6 atoms): from 6 s (200 k-points, light settings) to 37 s (200 k-points, spin-polarised, light settings) on 4 vCPUs (AMD EPYC), summing to 2.6 min.", "r²SCAN single point, 4 runs: from 6 s (6 atoms, 648 k-points) to 45 s (6 atoms, 648 k-points, spin-polarised) on 16 vCPUs, summing to 97 s.", "r²SCAN relaxation, 2 runs (6 atoms): 15 s (240 k-points, spin-polarised, 5 steps) and 21 s (648 k-points, 4 steps) on 16 vCPUs.", "r²SCAN single point with band energies (6 atoms, 648 k-points, bands at 404 k-points, spin-polarised): 25 s on 16 vCPUs (AMD EPYC).", "Together these used 53 vCPU-minutes."]}}